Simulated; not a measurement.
{"formula": "La3CuZn3", "space_group": "Imm2", "property": "relaxed structure and formation energy", "method": {"name": "r²SCAN", "program": "dft", "known_error": "On alloys and other crystals with few anions or none in our tests, it missed measured formation enthalpies by 0.05 eV per atom and volumes by 1.5% on average. Its competing phases and elements may have used any of our builds. Put on one zero, their energies agreed within 0.13 meV per atom in nine of ten, but about one magnetic run in fifty ended in another state."}, "notes": ["The hull is built from a list of measured and predicted phases of these elements, in the same method. Most of those were relaxed by a learned potential and then loosely by DFT, which in a few left the potential's cell as it was.", "In our tests the cohesive energies of 22 transition metals missed by 0.4 eV per atom on average, and a compound carries its elements' errors in proportion.", "The states at the Fermi level are averaged over about 0.1 eV.", "A label such as La1 counts that element's sites, in the structure's order.", "The formation energy is relative to double hcp La, fcc Cu and hcp Zn.", "Our list of phases has no other structure of this formula, so none was compared."], "values": {"formation_energy_eV_per_atom": -0.284, "energy_above_hull_meV_per_atom": 31, "cohesive_energy_eV_per_atom": 3.16, "band_gap_eV": 0.0, "states_at_fermi_level_per_eV_per_atom": 0.89, "unenhanced_sommerfeld_coefficient_mJ_per_K2_per_mol_of_atoms": 2.1, "density_g_per_cm3": 6.54, "volume_Å3_per_atom": 24.53, "magnetic_order": "none", "dimensions_of_bonding": 3, "is_polar": true, "nearest_neighbours_Å": {"Cu–Zn": 2.55, "Zn–Zn": 2.69, "La–Cu": 3.05, "La–Zn": 3.13}, "neighbours": {"La1": "2 Cu at 3.05 Å, 5 Zn (4 at 3.13 and 1 at 3.61 Å) and 6 La (2 at 3.77 and 4 at 3.88 Å)", "La2": "7 Zn (2 at 3.15, 4 at 3.16 and 1 at 3.53 Å) and 6 La (2 at 3.77 and 4 at 3.88 Å)", "La3": "4 Cu at 3.21 Å, 8 Zn (2 at 3.21, 4 at 3.24 and 2 at 3.33 Å) and 2 La at 3.77 Å", "Cu": "3 Zn (1 at 2.55 and 2 at 2.66 Å) and 6 La (2 at 3.05 and 4 at 3.21 Å)", "Zn1": "2 Cu at 2.66 Å (118° apart) and 7 La (4 at 3.13, 2 at 3.21 and 1 at 3.53 Å)", "Zn2": "2 Zn at 2.69 Å (116° apart) and 7 La (4 at 3.16, 2 at 3.33 and 1 at 3.61 Å)", "Zn3": "1 Cu at 2.55 Å, 2 Zn at 2.69 Å and 6 La (2 at 3.15 and 4 at 3.24 Å)"}, "shortest_distances_of_other_pairs_Å": {"Cu–Cu": 3.77}, "lowest_mixture_of_other_formulas": [{"formula": "LaZn", "space_group": "Pm-3m", "share_of_atoms": 0.571, "formation_energy_eV_per_atom": -0.329, "structure_is_from": "the Materials Project"}, {"formula": "LaCu2", "space_group": "P6/mmm", "share_of_atoms": 0.214, "formation_energy_eV_per_atom": -0.195, "structure_is_from": "the Materials Project"}, {"formula": "LaZn2", "space_group": "Imma", "share_of_atoms": 0.214, "formation_energy_eV_per_atom": -0.4, "structure_is_from": "the Materials Project"}], "energy_above_that_mixture_meV_per_atom": 31}, "structure": {"cell": {"a": 3.766, "b": 4.57, "c": 19.956}, "sites": [["La", "2a", 0, 0, 0], ["La", "2a", 0, 0, 0.3745], ["La", "2b", 0, 0.5, 0.1817], ["Cu", "2b", 0, 0.5, 0.62], ["Zn", "2a", 0, 0, 0.5515], ["Zn", "2a", 0, 0, 0.819], ["Zn", "2b", 0, 0.5, 0.7479]], "relaxed_in": "r²SCAN", "before_relaxation": {"source": "a calculated one from the Alexandria database", "space_group": "Imm2", "cell": {"a": 3.75, "b": 4.594, "c": 20.094}, "sites": [["La", "2a", 0, 0, 0], ["La", "2a", 0, 0, 0.3771], ["La", "2b", 0, 0.5, 0.1833], ["Cu", "2b", 0, 0.5, 0.6213], ["Zn", "2a", 0, 0, 0.5519], ["Zn", "2a", 0, 0, 0.8215], ["Zn", "2b", 0, 0.5, 0.7497]]}}, "notes_on_the_results": {"notes": ["DFT reaches this structure both by itself and after a learned potential has taken the relaxation's first steps. No distortion of lower symmetry was looked for, except any that an order of spins or orbitals brings, so the crystal may be unstable against one.", "No lower state came from starting with parallel or opposed spins. The first, coarse run had moments, which died in the relaxation."]}, "run_times": {"relaxation_and_ground_state": ["The learned potential PET-MAD, first guess at the structure, which DFT may not use (7 atoms): 14 s on 4 vCPUs (AMD EPYC).", "r²SCAN single point, 11 runs (7 atoms): from 15 s (336 k-points, light settings) to 61 s (336 k-points, spin-polarised, light settings) on 4 vCPUs (AMD EPYC), summing to 6.4 min.", "r²SCAN single point, 4 runs (14 atoms, spin-polarised, light settings): from 37 s (144 k-points) to 1.8 min (162 k-points) on 16 vCPUs (AMD EPYC), summing to 5.0 min.", "r²SCAN relaxation, 4 runs (7 atoms, 240 k-points, spin-polarised): from 42 s (4 steps) to 55 s (6 steps) on 16 vCPUs (AMD EPYC), summing to 3.4 min.", "r²SCAN relaxation (7 atoms, 80 k-points, spin-polarised, 3 steps): 56 s on 4 vCPUs (AMD EPYC).", "r²SCAN single point with band energies (7 atoms, 336 k-points, bands at 239 k-points): 17 s on 16 vCPUs (AMD EPYC).", "Together these used 2.8 vCPU-hours."]}}